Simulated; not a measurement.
{"formula": "La3Rh2Zn9", "space_group": "Immm", "property": "Bader charges", "method": {"name": "r²SCAN, with Bader's analysis of the density", "program": "our DFT code", "known_error": "In our tests on over 100 crystals, our DFT code's and VASP's mean charges of an element differed by 0.01 e in the median, and by about 0.3 e at most, in perchlorates, where our DFT code's match a calculation with all the electrons."}, "notes": ["Sites are numbered by element in the order of the structure's list, and are given only where an element's atoms differ by 0.05 e or more.", "A Bader charge is not an oxidation state: in a salt it's usually smaller, and in an alloy it also counts how the atoms share the space.", "Our own script averages the atoms' charges, and gives any maximum of the density on a bond between two like atoms of a non-metal or metalloid to those atoms.", "Electrons between the atoms, as in an electride, count as an atom's unless the density has a maximum there."], "values": {"mean_charges_e": {"La": 1.38, "Rh": -0.91, "Zn": -0.26}, "charges_of_unlike_sites_e": {"Zn1": -0.08, "Zn2": -0.25, "Zn3": -0.31}, "mean_basin_volumes_Å3": {"La": 22.2, "Rh": 20.5, "Zn": 17.3}}, "structure": {"cell": {"a": 4.429, "b": 9.325, "c": 12.763}, "sites": [["La", "2a", 0, 0, 0], ["La", "4i", 0, 0, 0.3058], ["Rh", "4h", 0, 0.186, 0.5], ["Zn", "2d", 0.5, 0, 0.5], ["Zn", "8l", 0, 0.2838, 0.1202], ["Zn", "8l", 0, 0.3535, 0.3396]], "relaxed_in": "r²SCAN", "starting_structure": "a calculated one from the Alexandria database"}, "ground_state": {"method": "r²SCAN", "program": "our DFT code", "energy_above_hull_meV_per_atom": 65, "magnetic_order": "none"}, "run_times": {"this_property": ["Our DFT code, r²SCAN single point with Bader charges (14 atoms, 400 k-points): 19 s on 16 vCPUs (AMD EPYC)."]}}